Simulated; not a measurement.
{"formula": "Er3Rh3Ga8", "space_group": "Immm", "property": "plasma frequency and Fermi velocity", "method": {"name": "r²SCAN", "program": "Our DFT code and BoltzTraP2 26.3.1", "known_error": "In our tests on 28 metals, its plasma frequencies missed the measured ones by 13% in the median and were mostly too high, most of all in the magnets Fe and FeSn, at 1.7 and 2.6 times the measured."}, "notes": ["BoltzTraP2 interpolated the bands from 1031 irreducible k-points. The sums over the Fermi surface are at 300 K, without spin–orbit coupling. The plasma frequency is Drude's, unscreened. All electrons are taken to have one mean free path λ, which isn't calculated. Correlations that make electrons heavier are left out.", "The remaining notes are on the crystal's structure and ground state.", "Er is calculated as trivalent, with its 4f electrons held in the core, so their moment and levels are left out. Its PAW file is pslibrary's, regenerated with an added f projector that was set by agreement with VASP."], "structure": {"cell": {"a": 4.141, "b": 9.682, "c": 12.225}, "sites": [["Er", "2a", 0, 0, 0], ["Er", "4i", 0, 0, 0.3313], ["Rh", "2d", 0.5, 0, 0.5], ["Rh", "4h", 0, 0.223, 0.5], ["Ga", "8l", 0, 0.2826, 0.1229], ["Ga", "8l", 0, 0.3701, 0.3293]], "relaxed_in": "r²SCAN", "starting_structure": "a calculated one from the Materials Project"}, "values": {"plasma_frequency_eV": 3.09, "rms_fermi_velocity_1e5_m_per_s": 3.49, "resistivity_times_mean_free_path_1e-16_ohm_m2": 20.2, "lowest_plasma_frequency_eV": 2.28, "highest_plasma_frequency_eV": 3.48, "resistivity_times_mean_free_path_along_best_axis_1e-16_ohm_m2": 17.0, "resistivity_times_mean_free_path_along_worst_axis_1e-16_ohm_m2": 29.9}, "ground_state": {"method": "r²SCAN", "program": "our DFT code", "energy_above_hull_meV_per_atom": 39, "magnetic_order_without_4f_moments": "none"}, "notes_on_the_results": {"notes": ["The plasma frequency is 3.48 eV along b, 3.38 along a and 2.28 along c, with a root mean square of 3.09. On their own k-mesh, these sums have 0.53 states per eV and atom at the Fermi level.", "The resistivity times λ is 17.0 × 10⁻¹⁶ Ω m² along b, 17.8 along a and 29.9 along c, with a harmonic mean of 20.2."]}, "run_times": {"this_property": ["Our DFT code, r²SCAN single point with band energies, 7 runs (14 atoms, 192 k-points): from 13 s (bands at 60 k-points) to 62 s (bands at 1,031 k-points) on 16 vCPUs (AMD EPYC), summing to 3.6 min.", "BoltzTraP2, band interpolation and Boltzmann transport, 4 runs (14 atoms, 8 bands): from 4 s (60 irreducible k-points) to 10 s (1,031 irreducible k-points) on 4 vCPUs (Intel Xeon), summing to 23 s.", "Together these used 60 vCPU-minutes."]}}